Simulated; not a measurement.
{"formula": "Pd9CuSn2", "space_group": "P4/mmm", "property": "optical response and colour of a metal", "method": {"name": "r²SCAN", "program": "dft", "known_error": "In our tests on 21 metals, its reflectance near 633 nm missed the measured one by 4 percentage points in the median, but by 19 to 28 in copper, TiN and AuAl₂, and in an earlier test by 38 in VN."}, "notes": ["The spectrum is that of independent particles, without local fields or spin–orbit coupling. The free electrons' damping isn't calculated, but taken as 0.1 eV. The transitions between bands are smeared by 0.1 eV, and their lifetimes, which would smooth peaks and dips, are left out.", "A reflectance is a flat surface's at normal incidence, and the colour is that of its mirror reflection in daylight. They and ε are means over polarisations. The film is free-standing and has that mean ε, and the sunlight is AM1.5G. The sphere is far smaller than the wavelength, and a value for a range is a mean over photon energy.", "The lowest plasmon is taken as the first energy at which ε₁ rises through zero with an ε₂ under 2, or under 5 if that zero is sharp."], "values": {"unscreened_plasma_energy_of_free_electrons_eV": 3.73, "polarisation_of_plasmon_and_onset": "none, as they are those of the mean ε", "lowest_plasmon_eV": null, "interband_onset_eV": null, "reflectance_percent": {"450 nm": 60, "550 nm": 62, "633 nm": 67, "650 nm": 67}, "permittivity_at_633_nm": {"ε1": -11, "ε2": 24}, "interband_ε2": {"0.5 eV": 90, "0.75 eV": 42, "1 eV": 36, "1.25 eV": 41, "1.5 eV": 38, "2 eV": 23, "3 eV": 11, "5 eV": 6.4}, "plasmonic_quality_−ε1/ε2_at_633_nm": 0.47, "colour_CIELAB": {"L*": 83, "a*": 2, "b*": 3, "C*": 4}, "sunlight_absorbed_by_an_opaque_piece_percent": 35, "daylight_through_a_10_nm_film_percent": 22, "width_of_hyperbolic_range_eV": 0.0, "absorption_of_a_small_sphere_in_water_um2_per_um3": {"400 to 700 nm": 16, "700 to 1350 nm": 3.8}, "mean_interband_ε2_from_800_to_2500_nm": 43}, "structure": {"cell": {"a": 3.986, "c": 11.649}, "sites": [["Pd", "1a", 0, 0, 0], ["Pd", "2e", 0, 0.5, 0.5], ["Pd", "2g", 0, 0, 0.3297], ["Pd", "4i", 0, 0.5, 0.1582], ["Cu", "1c", 0.5, 0.5, 0], ["Sn", "2h", 0.5, 0.5, 0.3255]], "relaxed_in": "r²SCAN", "starting_structure": "a calculated one from the Alexandria database"}, "ground_state": {"method": "r²SCAN", "program": "dft", "energy_above_hull_meV_per_atom": 37, "magnetic_order": "none"}, "notes_on_the_results": {"notes": ["The mean ε₁ first rises through zero at 1.09 eV, but with an ε₂ of 36 that is too damped to count as a plasmon. The mean ε has no plasmon up to 24 eV.", "The mean ε₂ of the transitions between bands is already over 1 at 0.3 eV, the lowest energy that is looked at, so no onset is given.", "At 633 nm, depending on the polarisation, it reflects 66% across c and 68% along c, a contrast of 2 points.", "The absorption of a small sphere of it in water has no strong, clear peak between 0.5 and 5 eV, but rises to 74 μm² per μm³ by 5 eV. The sphere's plasmon needs ε₁ near −3.5 and a small ε₂.", "From 1.03 eV to 1.20 eV, ε₁ is negative for one polarisation and positive for another, and that is the widest of several such stretches. But to count as hyperbolic it has to be larger in size than ε₂ in both, and no such range is 0.05 eV wide. Within that stretch it comes nearest at 1.13 eV, where ε is 4.8 + 38i across c and −3.9 + 34i along c."]}, "run_times": {"this_property": ["r²SCAN single point with independent-particle optics (12 atoms, 324 k-points, 162-point k-mesh for the optics, 208 bands, k·p interpolation between the k-points): 2.4 min on 4 vCPUs (Intel Xeon)."]}}